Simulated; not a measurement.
{"formula": "K4Ti4OBr12", "space_group": "C2/m", "property": "Bader charges", "method": {"name": "r²SCAN+U+rVV10 (U = 1.4 eV on Ti), with Bader's analysis of the density", "program": "our DFT code", "known_error": "In our tests on over 100 crystals, our DFT code's and VASP's mean charges of an element differed by 0.01 e in the median, and by about 0.3 e at most, in perchlorates, where our DFT code's match a calculation with all the electrons."}, "notes": ["A Bader charge is not an oxidation state: in a salt it's usually smaller, and in an alloy it also counts how the atoms share the space.", "Our own script averages the atoms' charges, and gives any maximum of the density on a bond between two like atoms of a non-metal or metalloid to those atoms.", "The remaining notes are on the crystal's structure and ground state.", "The crystal's structure is within 0.1 Å of space group I4/m.", "In our tests on five chlorides and bromides, the gap in r²SCAN with a U was up to 1.5 eV too narrow.", "r²SCAN+U+rVV10 can choose the wrong magnetic order, or give one to a crystal that really has none.", "A U can give moments to a compound with one d electron that really has none, as it does the metal SrVO₃, and VO₂, whose ions really pair."], "structure": {"cell": {"a": 18.14, "b": 7.374, "c": 12.804, "beta": 135.04}, "sites": [["K", "4i", 0.1864, 0, 0.7736], ["K", "4i", 0.4151, 0, 0.6001], ["Ti", "4i", 0.0346, 0, 0.1906], ["Ti", "4i", 0.1563, 0, 0.1264], ["O", "2a", 0, 0, 0], ["Br", "4i", 0.0618, 0, 0.419], ["Br", "4i", 0.356, 0, 0.291], ["Br", "8j", 0.1165, 0.2456, 0.9397], ["Br", "8j", 0.1805, 0.2451, 0.2994]], "relaxed_in": "r²SCAN+U+rVV10 (U = 1.4 eV on Ti)", "starting_structure": "a guess, made by putting other elements into another crystal's structure, and relaxing or resizing it with learned potentials"}, "values": {"mean_charges_e": {"K": 0.87, "Ti": 1.66, "O": -1.38, "Br": -0.73}, "mean_basin_volumes_Å3": {"K": 22.1, "Ti": 10.6, "O": 13.4, "Br": 37.8}}, "ground_state": {"method": "r²SCAN+U+rVV10", "program": "our DFT code", "energy_above_hull_meV_per_atom": 0, "magnetic_order": "antiferromagnetic"}, "notes_on_the_results": {"notes": ["The remaining notes are on the crystal's structure and ground state.", "Against the structure on which the magnetic orders were first compared, the lowest one's relaxation shifts atoms by up to 0.10 Å."]}, "run_times": {"this_property": ["Our DFT code, r²SCAN+U+rVV10 single point with Bader charges (21 atoms, 72 k-points, spin-polarised): 84 s on 16 vCPUs (Intel Xeon)."]}}